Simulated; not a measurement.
{"formula": "K4BaSi3O9", "space_group": "Ama2", "property": "surface energy and band edges", "of": {"face": "(0 0 1)", "terminations": ["O, with K at 0.28 Å beneath it as cut", "2 O, with K at 0.61 Å beneath it as cut"]}, "method": {"name": "r²SCAN on a slab", "program": "dft"}, "notes": ["The cut breaks 19.9 K–O (2.63 to 3.51 Å) and 2.2 Ba–O (2.54 Å) bonds per nm², for the two new faces together.", "The slab's two sides differ, so its energy and stress are their means, and any pair of numbers is in the order of the terminations.", "The slab is bare and stoichiometric. A learned potential (PET-OMat) chose its cut.", "The remaining notes are on the crystal's structure and ground state.", "The gap in r²SCAN is typically 20 to 30% too narrow, by our tests."], "caution": "Some of these results are doubtful; see the notes after them.", "structure": {"cell": {"a": 11.141, "b": 8.117, "c": 11.974}, "sites": [["K", "4a", 0, 0, 0], ["K", "4a", 0, 0, 0.4725], ["K", "4b", 0.25, 0.0496, 0.6876], ["K", "4b", 0.25, 0.2422, 0.9696], ["Ba", "4b", 0.25, 0.0033, 0.2255], ["Si", "4b", 0.25, 0.2725, 0.4274], ["Si", "8c", 0.0266, 0.3028, 0.246], ["O", "4a", 0, 0, 0.7172], ["O", "4b", 0.25, 0.0814, 0.4619], ["O", "4b", 0.25, 0.4079, 0.5235], ["O", "8c", 0.0856, 0.2248, 0.1362], ["O", "8c", 0.0923, 0.2782, 0.7971], ["O", "8c", 0.132, 0.3065, 0.3452]], "relaxed_in": "r²SCAN", "starting_structure": "a calculated one from the Materials Project", "slab": {"atoms": 102, "thickness_A": 18.0, "surface_cell": {"a": 8.12, "b": 11.14, "gamma": 90.0}}}, "values": {"mean_surface_energy_J_per_m2": null, "ionisation_energy_eV": null, "electron_affinity_eV": null}, "ground_state": {"method": "r²SCAN", "program": "dft", "energy_above_hull_meV_per_atom": 0, "magnetic_order": "none"}, "notes_on_the_results": {"notes": ["Those differ slightly, which adds to the error of any difference between the runs, and can by itself fail a check.", "As cut, the slab has an electric field inside, from a polar cut or from charge that passes between its sides, and it wasn't relaxed. Another termination of this face needn't have one. Such a field tilts a slab's levels, and makes its energy depend on its thickness. So its figures are unreliable, and none is given as a value."], "on_the_method": {"known_error": "None applies, since it gives no value."}}, "run_times": {"this_property": ["The learned potential PET-OMat, first guess at the structure, which DFT may not use (34 atoms): 11 s on 4 vCPUs (AMD EPYC).", "The learned potential PET-OMat, screening and relaxations of candidate slabs, 6 runs: from 1.7 min (at most 128 atoms, 1 face) to 11 min (at most 128 atoms, 10 faces) on 16 vCPUs, summing to 28 min.", "r²SCAN single point, 15 runs: from 32 s (68 atoms, 9 k-points, cell with vacuum) to 11 min (102 atoms, 35 k-points, cell with vacuum) on 16 vCPUs, summing to 54 min.", "r²SCAN single point, 5 runs (34 atoms): from 52 s (3×3×3 k-mesh) to 85 s (30 k-points) on 4 vCPUs (Intel Xeon), summing to 5.3 min.", "r²SCAN relaxation in a fixed cell, 2 runs (9 k-points, cell with vacuum): 44 s (34 atoms, 9 steps) and 2.2 min (68 atoms, 10 steps) on 16 vCPUs (Intel Xeon).", "r²SCAN single point with band energies (68 atoms, 9 k-points, bands at 20 k-points, cell with vacuum): 90 s on 16 vCPUs (Intel Xeon).", "r²SCAN single point with band energies, 2 runs (34 atoms, bands at 1 k-point): 44 s (16 k-points) and 49 s (18 k-points) on 4 vCPUs (Intel Xeon).", "r²SCAN single point, 2 runs (102 atoms, cell with vacuum): 2.7 min (6 k-points) and 21 min (40 k-points) on 16 vCPUs.", "HSE06 single point with band energies (34 atoms, 16 k-points, bands at 1 k-point): 55 s on 16 vCPUs (Intel Xeon).", "Together these used 30 vCPU-hours.", "These runs were for 6 cuts of its faces together."]}}